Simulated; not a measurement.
{"formula": "SnO2", "space_group": "P4_2/mnm", "property": "point defect", "of": {"defect": "interstitial K"}, "method": {"name": "HSE06 supercell at one k-point, with the atoms relaxed from where r²SCAN left them after a search in PBEsol, and corrected for its size, with r²SCAN's changes of energy in a larger supercell of 144 atoms", "program": "VASP 6.6.1, with our DFT code for the band gap and the permittivities, and pydefect 0.10.1 for the correction", "known_error": "This sort of defect wasn't checked systematically, but donors' levels deeper than 0.1 eV were 0.3 eV from measured ones on average, and anion vacancies' 0.5 eV; those tests had no larger supercell and no relaxation in the hybrid. This method failed a later check on impurities of many sorts, though it would have passed without the cases in Ge. It missed 11 of 52 measured levels, and we allowed at most a fifth. With each missed one put at a band edge, it was off by 17% of the gap on average, and a guess of mid-gap by 24%. That leaves out 54 more, which it hadn't settled or hadn't been run for. Of the 33 in hosts other than Ge it missed 2, and was off by 9%, against that guess's 24%."}, "notes": ["Charges from +1 to −1 were calculated, in a supercell of 72 atoms whose images lie 9.5 Å apart. There, at one mean-value k-point, away from Γ, VASP relaxed eight defect structures with PBEsol, and then, with r²SCAN, the best at each charge that the defect held. A relaxation stops, often at its first step in the second functional, once it is predicted to gain under 4 meV more in the first or 8 meV in the second, and that gain is counted. One that runs out of steps may have up to 50 meV left. The size correction (after Kumagai and Oba) uses a static permittivity of 9.6 to 11.9 by axis.", "Only its likeliest places were calculated, so a lower one may have been missed. Only the nearest neighbours are listed, so longer bonds may be left out.", "The remaining notes are on the crystal's structure and ground state.", "The gap of an oxide of Zn, Cd, In or tetravalent Sn in r²SCAN is often half the real one."], "caution": "Some of these results are doubtful; see the notes after them.", "values": {"host_band_gap_eV": 2.84, "stable_charges": [1, 0], "transition_levels": [{"charges": "+1/0", "above_valence_band_eV": 2.81, "below_conduction_band_eV": 0.03, "kind": "shallow donor"}]}, "structure": {"cell": {"a": 4.76, "c": 3.201}, "sites": [["Sn", "2a", 0, 0, 0], ["O", "4f", 0.3059, 0.3059, 0]], "relaxed_in": "r²SCAN", "starting_structure": "a measured one from the Crystallography Open Database"}, "ground_state": {"method": "r²SCAN", "program": "our DFT code", "energy_above_hull_meV_per_atom": 0, "magnetic_order": "none"}, "notes_on_the_results": {"notes": ["VASP then relaxed the perfect cell and two of the defect's structures in HSE06, on the same lattice. The perfect cell's atoms hardly moved. The valence-band top is the perfect cell's highest level, moved by r²SCAN's step from its k-point to the true top, and the gap of 2.8 eV is HSE06's by our DFT code. These values leave out spin–orbit coupling, which hardly changes the ground state's gap.", "With r²SCAN, VASP also relaxed the states that are stable or nearly so in a larger supercell, of 144 atoms whose images lie 13.5 Å apart, and corrected them likewise. That changed their energies by +0.10 eV at +1. HSE06 wasn't run in that cell, and its energies at those charges are given the same changes.", "As the Fermi level rises through the gap, the defect's charge goes from +1 to 0. (+1/0) is shallow: no deeper state of its electron was found, and a hydrogen-like model with a calculated band mass of 0.22 free-electron masses binds it by roughly 0.025 eV. No negative state was found to be stable in the gap.", "Counting from the valence-band top, the study from r²SCAN's energies, in the same gap, has (+1/0) shallow, about 0.025 eV from the conduction-band bottom by a hydrogen-like model.", "At a charge of +1, it has 6 O at 2.27 to 2.69 Å and 2 Sn at 2.74 Å.", "In HSE06 some of the charge is in a band at a charge of 0, so that state is left out.", "The defect's own relaxation in HSE06 gained 0.02 eV at +1.", "These further numbers aren't settled. A state at a charge of 0 isn't counted, since some of the charge is in a band. If it is counted, then by HSE06's own states, at +1 and 0, (+1/0) lies 0.51 eV inside the conduction band. The energy of so spread an electron depends on the cell. At its one k-point, the perfect crystal's lowest empty level lies 1.02 eV above the conduction-band bottom, and the electron gains up to 0.15 eV by exchange with itself.", "A shallow level's depth isn't the hybrid's own, since the model takes its mass and permittivity from the study in r²SCAN. HSE06 often makes so wide a gap too narrow, by a few tenths of an eV or, in the widest, by over 2 eV, so levels may lie further from one edge or both than is given, and one just inside the true gap may be missed.", "The functionals r²SCAN, HSE06 and DD-RSH-CAM agree that this defect can turn positive (a donor level), and that it is stable at a charge of +1 and 0. A level counts here however deep it is, and needn't dope the crystal. The one level that can be compared is (+1/0): r²SCAN, HSE06 and DD-RSH-CAM make it shallow by the same hydrogen-like model, and differ by under 1% of the gap. These results aren't independent: each hybrid starts from r²SCAN's structures and spins and tries no other charge, and r²SCAN takes HSE06's band edges.", "Across a series of dopants between the atoms in this crystal, r²SCAN and HSE06 agree on the trend of the levels that both give as values. Among 9 dopants, 13 pairs of those levels have the same charges and lie at least 5% of the gap apart in some functional, and both put 13 of these pairs in the same order. That leaves out any level that one of them doesn't settle, on which they may agree less. On whether a dopant can turn positive, negative, both or neither anywhere in the gap, they agree for 8 of the 8 whose stable charges both give. DD-RSH-CAM has too few of those levels to be compared."]}, "run_times": {"this_property": ["Our DFT code, r²SCAN single point (6 atoms, 175 k-points): 2 s on 4 vCPUs (AMD EPYC).", "Our DFT code, HSE06 single point (6 atoms, 175 k-points): 9 s on 16 vCPUs (AMD EPYC).", "Our DFT code, r²SCAN single point with band energies (6 atoms, 250 k-points, bands at 4 k-points): 5 s on 4 vCPUs (AMD EPYC).", "Our DFT code, r²SCAN DFPT Γ-point phonons, permittivity and Born charges with their ground state (6 atoms, 192 k-points, further k-points of its own for the field's response): 4 s on one H100 GPU.", "pydefect, finite-size charge corrections, 10 runs: 2 to 3 s each on 4 vCPUs (AMD EPYC), summing to 27 s.", "Its runs, timed or not, include those on the perfect crystal, and the semilocal search for the defect's structures."]}}